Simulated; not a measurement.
{"formula": "CrPd6Pt2", "space_group": "P-1", "property": "plasma frequency and Fermi velocity", "method": {"name": "r²SCAN", "program": "The DFT code and BoltzTraP2 26.3.1", "known_error": "In our tests on 28 metals, its plasma frequencies missed the measured ones by 13% in the median and were mostly too high, most of all in the magnets Fe and FeSn, at 1.7 and 2.6 times the measured."}, "notes": ["These are the figures of the magnetic order that is given, and can change much with that order.", "The remaining notes are on the crystal's structure and ground state.", "r²SCAN puts the magnetic metals Cr, Fe and Co too low in energy beside many of their compounds, so one that has been made can seem unstable, most of all where that element is among its competing phases.", "r²SCAN can give a metal moments that are too large, or that the real one lacks, and can choose the wrong order."], "caution": "Some of these results are doubtful; see the notes after them.", "structure": {"cell": {"a": 4.773, "b": 4.761, "c": 6.204, "alpha": 75.05, "beta": 83.01, "gamma": 80.12}, "sites": [["Cr", "1a", 0, 0, 0], ["Pd", "2i", 0.1106, 0.5567, 0.7787], ["Pd", "2i", 0.2232, 0.1116, 0.5551], ["Pd", "2i", 0.33, 0.6681, 0.3287], ["Pt", "2i", 0.4456, 0.219, 0.1072]], "relaxed_in": "r²SCAN", "starting_structure": "a calculated one from the Alexandria database"}, "values": {"plasma_frequency_eV": null, "rms_fermi_velocity_1e5_m_per_s": null, "resistivity_times_mean_free_path_1e-16_ohm_m2": null}, "ground_state": {"method": "r²SCAN", "program": "dft", "energy_above_hull_meV_per_atom": 21, "magnetic_order": "antiferromagnetic"}, "notes_on_the_results": {"notes": ["The sums over the Fermi surface are at 300 K, without spin–orbit coupling. The plasma frequency is Drude's, unscreened. All electrons are taken to have one mean free path λ, which isn't calculated. Correlations that make electrons heavier are left out. The figures below failed a check, so they are only a guide, and aren't given as values.", "The plasma frequency is 3.78 eV at 10° from [1−11], 3.15 at 21° from [10−1] and 2.89 at 21° from b, with a root mean square of 3.29. The root-mean-square velocity is 2.08 × 10⁵ m/s. On their own k-mesh, these sums have 1.43 states per eV and atom at the Fermi level.", "The resistivity times λ is 8.57 × 10⁻¹⁶ Ω m² at 9° from [1−11], 12.2 at 20° from [10−1] and 13.2 at 21° from b, with a harmonic mean of 10.9.", "These figures aren't quite converged: between the two densest k-meshes that were used, the lowest, the middle and the highest plasma frequency differ by 0.14, 0.23 and 0.20 eV, and their root mean square by 6%.", "These figures fail our check of the slopes at some points, where the interpolated ones are about 11% too shallow."]}, "run_times": {"this_property": ["r²SCAN single point with band energies, 62 runs (18 atoms, 384 k-points, spin-polarised): from 78 s (bands at 160 k-points) to 3.7 min (bands at 225 k-points) on 16 vCPUs, summing to 2.5 h.", "BoltzTraP2, band interpolation and Boltzmann transport, 4 runs (18 atoms, 34 bands): from 6 s (151 irreducible k-points) to 72 s (3,140 irreducible k-points) on 4 vCPUs (AMD EPYC), summing to 1.7 min.", "BoltzTraP2, band interpolation and Boltzmann transport (18 atoms, 34 bands, 9,122 irreducible k-points): 3.9 min on 32 vCPUs (AMD EPYC).", "Together these used 41 vCPU-hours."]}}